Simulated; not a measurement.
{"formula": "Fe3TiV2(PO4)6", "space_group": "P1", "property": "band gap and magnetic moments under pressure", "method": {"name": "r²SCAN+U (U = 2.5 eV on Fe, 1.4 eV on Ti and 1 eV on V), from cells of slightly less and more volume with the shape and atoms relaxed, at 0 K", "program": "dft", "known_error": "In our tests of r²SCAN on nine mostly stiff crystals without moments, the gap's dE/d ln V was on average 1.0 eV from the measured one and its dE/dP 7 meV per GPa, though a soft crystal's error per GPa can be many times that, and those tests say nothing of a magnet's slopes."}, "notes": ["The remaining notes are on the crystal's structure and ground state.", "In our tests on oxides, the gap in r²SCAN with a U missed measured ones by 0.5 eV on average, and was about as often too wide as too narrow.", "r²SCAN+U can choose the wrong magnetic order, or give one to a crystal that really has none.", "With a U, an order of the d orbitals can distort a crystal far more than it really does."], "caution": "Some of these results are doubtful; see the notes after them.", "structure": {"cell": {"a": 8.386, "b": 8.403, "c": 8.433, "alpha": 61.19, "beta": 61.25, "gamma": 61.38}, "sites": [["Fe", "1a", 0, 0, 0], ["Fe", "1a", 0.2122, 0.2094, 0.2077], ["Fe", "1a", 0.7102, 0.7076, 0.7043], ["Ti", "1a", 0.4983, 0.4981, 0.4956], ["V", "1a", 0.3543, 0.353, 0.351], ["V", "1a", 0.8549, 0.853, 0.851], ["P", "1a", 0.105, 0.8094, 0.3991], ["P", "1a", 0.3078, 0.6058, 0.8964], ["P", "1a", 0.4027, 0.1037, 0.8083], ["P", "1a", 0.6077, 0.8997, 0.3046], ["P", "1a", 0.8122, 0.4021, 0.102], ["P", "1a", 0.8996, 0.3055, 0.604], ["O", "1a", 0.0404, 0.8448, 0.2419], ["O", "1a", 0.0979, 0.2879, 0.4496], ["O", "1a", 0.1071, 0.7623, 0.9014], ["O", "1a", 0.1785, 0.9629, 0.3555], ["O", "1a", 0.2459, 0.0363, 0.8452], ["O", "1a", 0.2621, 0.6076, 0.421], ["O", "1a", 0.2912, 0.4504, 0.0939], ["O", "1a", 0.3588, 0.177, 0.9609], ["O", "1a", 0.3611, 0.533, 0.7357], ["O", "1a", 0.4239, 0.2601, 0.6063], ["O", "1a", 0.4516, 0.0969, 0.2871], ["O", "1a", 0.4607, 0.6811, 0.8525], ["O", "1a", 0.5349, 0.7379, 0.3576], ["O", "1a", 0.604, 0.9451, 0.796], ["O", "1a", 0.6094, 0.4243, 0.2572], ["O", "1a", 0.6799, 0.8574, 0.4584], ["O", "1a", 0.7391, 0.3579, 0.5307], ["O", "1a", 0.7662, 0.904, 0.1069], ["O", "1a", 0.8022, 0.6021, 0.9412], ["O", "1a", 0.8493, 0.2453, 0.0357], ["O", "1a", 0.8554, 0.4586, 0.6782], ["O", "1a", 0.9026, 0.1061, 0.7626], ["O", "1a", 0.945, 0.7976, 0.5975], ["O", "1a", 0.9649, 0.3593, 0.1756]], "relaxed_in": "r²SCAN+U (U = 2.5 eV on Fe, 1.4 eV on Ti and 1 eV on V)", "starting_structure": "a calculated one from the Materials Project"}, "values": {"gap_slope_with_pressure_meV_per_GPa": null, "gap_slope_with_log_volume_eV": null, "least_direct_gap_slope_with_log_volume_eV": null, "log_moment_slope_with_log_volume": null, "hydrostatic_bulk_modulus_GPa": null}, "ground_state": {"method": "r²SCAN+U", "program": "dft", "energy_above_hull_meV_per_atom": 45, "band_gap_eV": 0.11, "magnetic_order": "ferrimagnetic", "kind_of_order_is_decided_in_this_method": false}, "notes_on_the_results": {"notes": ["Under pressure the cell's shape doesn't follow smoothly, so the numbers that follow may be far off, and don't count as results. With 1% less and more volume (steps of 0.01 in ln V), and the shape and atoms relaxed, in the same magnetic order, the pressure changes by +10.42 and −6.27 GPa, which is a bulk modulus of 834 GPa. Each 1% of volume changes a by 1.26%, b by 1.27% and c by −1.38%, and the angles too. The r²SCAN+U gap changes by +32 meV when squeezed and by +13 meV when stretched. Those make no single slope. The squeezed side alone gives a dE/d ln V of −3.16 eV and the stretched side 1.31, and neither counts as a result. The least direct gap changes by +18 meV when squeezed and by +6 meV when stretched. Those make no single slope. The squeezed side alone gives a dE/d ln V of −1.85 eV and the stretched side 0.63, and neither counts as a result. The integral of the spin density's size, which is 0.55 μB per atom, changes by −0.12% when squeezed and by +0.13% when stretched, so d ln m/d ln V is 0.13.", "The remaining notes are on the crystal's structure and ground state.", "The crystal's structure is within 0.1 Å of space group R3.", "The crystal's relaxation began in space group R3 with 36 atoms in the primitive cell, and didn't keep that symmetry.", "The magnetic order is undecided, since the lowest states are too close to rank with confidence."]}, "run_times": {"this_property": ["r²SCAN+U relaxation in a fixed cell, 11 runs (36 atoms, 5×5×5 k-mesh, spin-polarised): from 3.2 min (1 step) to 31 min (12 steps) on 16 vCPUs, summing to 2.9 h.", "r²SCAN+U single point with band energies, 4 runs (36 atoms, 5×5×5 k-mesh, bands at 231 k-points, spin-polarised): 7.1 to 14 min each on 16 vCPUs, summing to 38 min.", "Together these used 57 vCPU-hours."]}}